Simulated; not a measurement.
{"formula": "CaMgAu4", "space_group": "C2/m", "property": "electric field gradients and quadrupole couplings", "method": {"name": "r²SCAN", "program": "dft", "known_error": "These runs use's own PAW data, which differ from the ground state's."}, "notes": ["The gradients are for atoms at rest. Vzz is the tensor's principal value of largest size. A coupling is the size of eQVzz/h, for the isotope's tabulated quadrupole moment Q (Stone, IAEA, INDC(NDS)-0833, 2021). A site's number counts its element's sites in the structure's order.", "Spin–orbit coupling is left out, which can move the gradients at and beside Au. In our tests it moved some heavy elements' by next to nothing, and Bi's in Bi₂Se₃ by over half."], "caution": "Some of these results are doubtful; see the notes after them.", "values": {"sites": {"Ca": {"Vzz_1e21_V_per_m2": -0.81, "asymmetry": 0.13, "isotope": "43Ca", "quadrupole_coupling_size_MHz": 0.796, "highest_NQR_line_MHz": 0.17}, "Mg": {"Vzz_1e21_V_per_m2": 0.14, "asymmetry": 0.74, "isotope": "25Mg", "quadrupole_coupling_size_MHz": 0.697, "highest_NQR_line_MHz": 0.193}, "Au1": {"Vzz_1e21_V_per_m2": -15.0, "asymmetry": 0.29, "Vzz_axis": "along a", "isotope": "197Au", "quadrupole_coupling_size_MHz": 198, "highest_NQR_line_MHz": 100}, "Au2": {"Vzz_1e21_V_per_m2": -12.6, "asymmetry": 0.22, "Vzz_axis": "along its bonds to Au and Mg", "isotope": "197Au", "quadrupole_coupling_size_MHz": 166, "highest_NQR_line_MHz": 83.7}}}, "structure": {"cell": {"a": 9.448, "b": 3.7, "c": 7.191, "beta": 109.89}, "sites": [["Ca", "2a", 0, 0, 0], ["Mg", "2c", 0, 0, 0.5], ["Au", "4i", 0.3405, 0, 0.206], ["Au", "4i", 0.338, 0, 0.6541]], "relaxed_in": "r²SCAN", "starting_structure": "a calculated one from the Alexandria database"}, "ground_state": {"method": "r²SCAN", "program": "dft", "energy_above_hull_meV_per_atom": 63, "magnetic_order": "none"}, "notes_on_the_results": {"notes": ["By Löwdin's projections in the DFT code, Au1's d orbitals hold 9.78 electrons, and dxy + dx²−y² − (dxz + dyz)/2 − dz² is +0.03, with z along the axis of Vzz; Au2's d orbitals hold 9.79 electrons, and dxy + dx²−y² − (dxz + dyz)/2 − dz² is +0.01, with z along the axis of Vzz. These counts move charge from anions to cations, so they compare only between sites with like neighbours, and to about 0.03 electron. A positive imbalance makes Vzz more positive, but uneven p orbitals, which aren't counted, often outweigh it.", "The gradient at Au1 and Au2 is less sure than the known error says. Those of linear gold(I) were 11 to 38% too small, and those of square-planar gold(III) up to 1.9 mm/s off, most of all where the measured one is near zero.", "At Ca and Mg, a coarser mesh of k-points may change the gradient by up to a quarter, or by 0.04 × 10²¹ V/m² where it is small."]}, "run_times": {"this_property": ["r²SCAN single point with electric field gradients (6 atoms, 3,240 k-points): 28 s on 16 vCPUs (Intel Xeon).", "r²SCAN single point with electric field gradients on a coarser k-mesh as a check (6 atoms, 1,728 k-points): 59 s on 4 vCPUs (Intel Xeon).", "r²SCAN single point (6 atoms, 810 k-points): 43 s on 4 vCPUs (AMD EPYC).", "Together these used 14 vCPU-minutes."]}}